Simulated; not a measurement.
{"material": "Rh₂P on GaN(0001)", "family": "contacts to nitride semiconductors", "design": {"semiconductor": "GaN", "face": "(0001)", "contact": "Rh2P"}, "name": "Rh₂P on GaN(0001)", "semiconductor": "GaN", "semiconductor_face": "(0001)", "contact": "Rh2P", "contact_structure": "relaxed from COD 1539071", "contact_space_group": "Fm-3m", "spin": "none, so any magnetic order is left out", "terminating_element": null, "segregated_element": null, "method": "Periodic cells of alternating semiconductor and contact, each with two interfaces and its own orientation of the contact, which takes the strain. The learned potential PET-MAD chose each cell's endings and arrangement. Our DFT code then relaxed all but the semiconductor's middle in r²SCAN (PAW, 480 eV). A barrier joins r²SCAN's Fermi level to the bulk's HSE06 band edges through the electrostatic potential in that middle, with spin–orbit coupling in the valence edge. It is the named face's, and the interface energy is the mean of that face's and the opposite one's. The interface energy is against the bulk semiconductor and the strained contact, whose strain energy is the learned potential's, at the chemical potentials given, which are in the middle of any range that is left free, and against the pure element for any added atoms. That with no reservoir has each cell at the potentials that favour it least, of those that the two crystals allow. A relaxation has settled once its forces are under 0.12 eV/Å and the next step promises under 0.03 eV, or once they are under 0.35 eV/Å and two steps have gained under 0.03 eV.", "check_against_measurements": {"summary": "This method failed its comparison with measurements on such contacts. Against published electron barriers of 13 contacts on GaN and AlN, it was 1.16 eV off (root mean square), though studies of n-type and p-type layers differ by more than that among themselves. Within one study, the difference between two contacts was 1.00 eV off, which is worse than the 0.42 eV of predicting none. AlGaN₂, BN, most compounds and interface energies are unchecked. That comparison came before the search was made to favour stoichiometric faces, and a rerun of most of its cases was still worse than predicting none. The calculated gaps of GaN and AlN are 3.15 and 5.61 eV, against a measured 3.43 (Liu et al., MRS Proceedings) and 6.02 (Physical Review B 82, 075208, 2010). So these values are this method's, and aren't known to be a real contact's.", "properties": {}}, "notes": ["with one cell, the barrier is that of the arrangement found, and another search could give a different one", "on this polar face the barrier is rough, as the potential's slope in the semiconductor's middle is followed in a straight line to the face", "every interface is clean and at 0 K; the search lets the outer 3 to 4 Å of each crystal mix, which for a reactive metal can take up most or all of the contact, as that may be only 11 Å thick", "the search is short and can miss the lowest arrangement, and the barriers have no image lowering or band bending", "the k-mesh is shifted to leave out the zone's centre, so states at a band's very edge aren't sampled; a negative barrier means that the Fermi level lies in the band, and its size is rough", "VASP supplied the band edges' small steps from the k-mesh to the true extrema, and the spin–orbit shift", "in choosing the cells, any more or less N than a stoichiometric face has was priced at whichever end of the semiconductor's range of chemical potentials favours it least", "the search could add or remove outer atoms, so the element that meets the contact needn't be the one that usually ends this face"], "electron_barrier_eV": 0.41, "hole_barrier_eV": 2.74, "hse06_band_gap_eV": 3.15, "interface_energy_J_per_m2": 2.31, "interface_energy_with_no_reservoir_J_per_m2": 2.42, "values_are": "means over the cells", "cells_without_a_result": 0, "barrier_standard_error_eV": 0.27, "barrier_standard_error_is": "from the 0.27 eV by which such a contact's cells usually scatter", "chemical_potentials_against_the_elements_eV": {"Ga": -0.65, "N": -0.65, "Rh": -0.63, "P": -1.27}, "cells": [{"contact_face": "(100)", "contact_strains_percent": [0.3, -3.5], "area_angstrom2": 44.0, "formula": "Ga45N45P15Rh29", "electron_barrier_eV": 0.41, "hole_barrier_eV": 2.74, "interface_energy_J_per_m2": 2.31, "rough_electron_barrier_at_the_opposite_face_eV": 2.43, "k_mesh": [6, 4, 1], "largest_force_eV_per_angstrom": 0.071, "relaxation_settled": true, "thickest_mixed_layer_angstrom": 0.0, "contact_atoms": 44, "contact_atoms_over_3.6_angstrom_from_the_semiconductors": 35, "structure_from_the_learned_potential": {"lattice_angstrom": [[0.0, 5.523, 0.0], [-7.971, -2.761, 0.0], [-1.843, 0.214, 37.891]], "species": ["Rh", "Rh", "Rh", "Rh", "Rh", "Rh", "P", "P", "P", "Rh", "Rh", "Rh", "Rh", "Rh", "N", "N", "N", "N", "N", "Ga", "Ga", "Ga", "Ga", "Ga", "N", "N", "N", "N", "N", "Ga", "Ga", "Ga", "Ga", "Ga", "N", "N", "N", "N", "N", "Ga", "Ga", "Ga", "Ga", "Ga", "N", "N", "N", "N", "N", "Ga", "Ga", "Ga", "Ga", "Ga", "N", "N", "N", "N", "N", "Ga", "Ga", "Ga", "Ga", "Ga", "N", "N", "N", "N", "N", "Ga", "Ga", "Ga", "Ga", "Ga", "N", "N", "N", "N", "N", "Ga", "Ga", "Ga", "Ga", "Ga", "N", "N", "N", "N", "N", "Ga", "Ga", "Ga", "Ga", "Ga", "N", "N", "N", "N", "N", "Ga", "Ga", "Ga", "Ga", "Ga", "P", "P", "P", "Rh", "Rh", "Rh", "Rh", "Rh", "Rh", "P", "P", "P", "Rh", "Rh", "Rh", "Rh", "Rh", "Rh", "P", "P", "P", "Rh", "Rh", "Rh", "Rh", "Rh", "Rh", "P", "P", "P"], "cartesian_positions_angstrom": [[-3.195, 0.032, -15.387], [-0.537, 2.791, -15.408], [-0.524, 0.045, -15.41], [-5.867, 0.023, -15.375], [-5.859, 2.796, -15.359], [-3.194, 2.789, -15.192], [-1.804, 4.274, -13.98], [-4.564, 1.305, -13.948], [-7.196, -1.337, -13.939], [-1.035, 2.578, -12.726], [-5.366, 2.964, -12.674], [-3.202, -0.019, -12.673], [-0.228, 5.364, -12.661], [-6.125, 0.168, -12.633], [-1.556, 2.734, -10.701], [-4.812, 2.793, -10.676], [-3.182, -0.01, -10.633], [-0.017, 5.499, -10.621], [-6.355, 0.018, -10.602], [-3.187, 1.859, -10.133], [-4.773, -0.914, -10.04], [-1.598, 4.566, -10.054], [-7.955, -0.935, -10.048], [-6.376, 1.855, -10.033], [-3.188, 1.85, -8.133], [-1.595, 4.595, -8.087], [-7.967, -0.924, -8.082], [-4.778, -0.92, -8.074], [-6.375, 1.844, -8.07], [-3.185, 0.012, -7.478], [-1.598, 2.755, -7.47], [-4.773, 2.761, -7.465], [-6.374, -0.0, -7.457], [-0.002, 5.519, -7.458], [-6.377, 0.0, -5.499], [-3.186, 0.003, -5.512], [-4.777, 2.76, -5.504], [-0.001, -0.001, -5.5], [-1.596, 2.759, -5.508], [-0.0, 1.841, -4.873], [-4.779, -0.919, -4.876], [-6.374, 1.842, -4.873], [-1.595, 4.601, -4.875], [-3.186, 1.84, -4.871], [0.0, 1.841, -2.917], [-4.783, -0.92, -2.917], [-6.377, 1.841, -2.917], [-1.594, 4.602, -2.917], [-3.188, 1.841, -2.917], [-6.377, 0.0, -2.277], [-3.188, 0.0, -2.277], [-4.783, 2.761, -2.277], [0.0, 0.0, -2.277], [-1.594, 2.761, -2.277], [-6.377, 0.0, -0.32], [-3.188, 0.0, -0.32], [-4.783, 2.761, -0.32], [0.0, 0.0, -0.32], [-1.594, 2.761, -0.32], [0.0, 1.841, 0.32], [-4.783, -0.92, 0.32], [-6.377, 1.841, 0.32], [-1.594, 4.602, 0.32], [-3.188, 1.841, 0.32], [0.0, 1.841, 2.277], [-4.783, -0.92, 2.277], [-6.377, 1.841, 2.277], [-1.594, 4.602, 2.277], [-3.188, 1.841, 2.277], [-6.377, 0.0, 2.917], [-3.188, 0.0, 2.917], [-4.783, 2.761, 2.917], [0.0, 0.0, 2.917], [-1.594, 2.761, 2.917], [-6.378, -0.001, 4.888], [-3.192, -0.001, 4.885], [-4.788, 2.761, 4.887], [0.004, -0.0, 4.887], [-1.592, 2.76, 4.885], [0.002, 1.84, 5.501], [-4.787, -0.921, 5.5], [-6.378, 1.836, 5.506], [-1.593, 4.606, 5.484], [-3.191, 1.844, 5.484], [-4.783, -0.924, 7.485], [-7.975, -0.925, 7.487], [-6.38, 1.825, 7.493], [-1.596, 4.612, 7.459], [-3.19, 1.851, 7.461], [-3.187, 0.014, 8.046], [-1.598, 2.777, 8.047], [-4.786, 2.755, 8.075], [-7.974, -2.769, 8.08], [-6.379, -0.019, 8.107], [-3.176, 0.053, 10.035], [-1.613, 2.816, 10.036], [-4.783, 2.735, 10.069], [-7.98, 2.732, 10.073], [-6.38, -0.064, 10.107], [-3.171, 1.874, 10.622], [-1.622, 4.635, 10.645], [-6.38, 1.802, 10.692], [-4.746, -0.939, 10.692], [-0.044, 1.822, 10.691], [-3.864, -1.15, 12.884], [-0.898, 1.619, 12.886], [-6.359, 1.674, 13.009], [-2.37, 0.212, 13.983], [-2.388, 2.974, 13.99], [-5.042, 0.263, 14.232], [-7.684, 0.266, 14.23], [-5.042, 3.024, 14.275], [-7.685, -2.497, 14.257], [-3.662, 1.618, 15.536], [-1.096, 4.382, 15.529], [-6.364, -1.122, 15.674], [-5.031, 3.003, 17.04], [-2.379, 0.24, 16.9], [-7.702, 0.258, 17.0], [-7.701, -2.522, 17.01], [-5.029, 0.26, 17.003], [-2.382, 3.004, 16.901], [-1.051, 1.629, 18.342], [-6.367, 1.625, 18.4], [-3.709, -1.125, 18.356], [-5.037, 0.243, 19.761], [-2.383, 3.016, 19.702], [-7.694, -2.519, 19.76], [-7.693, 0.23, 19.758], [-5.038, 3.011, 19.812], [-2.382, 0.26, 19.707], [-1.049, 4.389, 21.111], [-6.363, -1.156, 21.184], [-3.72, 1.646, 21.151]]}, "structure_relaxed_in_r2scan": {"lattice_angstrom": [[0.0, 5.523, 0.0], [-7.971, -2.761, 0.0], [-1.8, 0.263, 37.967]], "species": ["Rh", "Rh", "Rh", "Rh", "Rh", "Rh", "P", "P", "P", "Rh", "Rh", "Rh", "Rh", "Rh", "N", "N", "N", "N", "N", "Ga", "Ga", "Ga", "Ga", "Ga", "N", "N", "N", "N", "N", "Ga", "Ga", "Ga", "Ga", "Ga", "N", "N", "N", "N", "N", "Ga", "Ga", "Ga", "Ga", "Ga", "N", "N", "N", "N", "N", "Ga", "Ga", "Ga", "Ga", "Ga", "N", "N", "N", "N", "N", "Ga", "Ga", "Ga", "Ga", "Ga", "N", "N", "N", "N", "N", "Ga", "Ga", "Ga", "Ga", "Ga", "N", "N", "N", "N", "N", "Ga", "Ga", "Ga", "Ga", "Ga", "N", "N", "N", "N", "N", "Ga", "Ga", "Ga", "Ga", "Ga", "N", "N", "N", "N", "N", "Ga", "Ga", "Ga", "Ga", "Ga", "P", "P", "P", "Rh", "Rh", "Rh", "Rh", "Rh", "Rh", "P", "P", "P", "Rh", "Rh", "Rh", "Rh", "Rh", "Rh", "P", "P", "P", "Rh", "Rh", "Rh", "Rh", "Rh", "Rh", "P", "P", "P"], "cartesian_positions_angstrom": [[-3.197, 0.006, -15.416], [-0.544, 2.728, -15.426], [-0.526, -0.026, -15.415], [-5.866, 0.009, -15.384], [-5.856, 2.779, -15.387], [-3.194, 2.763, -15.205], [-1.842, 4.234, -13.972], [-4.564, 1.303, -13.961], [-7.182, -1.375, -13.949], [-0.969, 2.582, -12.718], [-5.45, 2.926, -12.683], [-3.173, 0.037, -12.69], [-0.242, 5.336, -12.658], [-6.138, 0.176, -12.642], [-1.562, 2.752, -10.697], [-4.813, 2.775, -10.678], [-3.184, -0.01, -10.649], [-0.004, 5.508, -10.617], [-6.363, 0.006, -10.602], [-3.184, 1.858, -10.14], [-4.772, -0.927, -10.05], [-1.596, 4.579, -10.051], [-7.965, -0.928, -10.037], [-6.375, 1.843, -10.026], [-3.187, 1.85, -8.136], [-1.595, 4.598, -8.085], [-7.968, -0.924, -8.075], [-4.779, -0.92, -8.08], [-6.376, 1.842, -8.064], [-3.187, 0.013, -7.478], [-1.601, 2.757, -7.468], [-4.772, 2.761, -7.467], [-6.373, -0.002, -7.455], [-0.002, 5.519, -7.453], [-6.376, -0.001, -5.496], [-3.187, 0.005, -5.511], [-4.778, 2.761, -5.503], [-0.001, -0.0, -5.495], [-1.596, 2.76, -5.505], [-0.001, 1.842, -4.876], [-4.779, -0.92, -4.879], [-6.374, 1.842, -4.877], [-1.597, 4.602, -4.879], [-3.187, 1.841, -4.875], [0.0, 1.841, -2.917], [-4.783, -0.92, -2.917], [-6.377, 1.841, -2.917], [-1.594, 4.602, -2.917], [-3.188, 1.841, -2.917], [-6.377, 0.0, -2.277], [-3.188, 0.0, -2.277], [-4.783, 2.761, -2.277], [0.0, 0.0, -2.277], [-1.594, 2.761, -2.277], [-6.377, 0.0, -0.32], [-3.188, 0.0, -0.32], [-4.783, 2.761, -0.32], [0.0, 0.0, -0.32], [-1.594, 2.761, -0.32], [0.0, 1.841, 0.32], [-4.783, -0.92, 0.32], [-6.377, 1.841, 0.32], [-1.594, 4.602, 0.32], [-3.188, 1.841, 0.32], [0.0, 1.841, 2.277], [-4.783, -0.92, 2.277], [-6.377, 1.841, 2.277], [-1.594, 4.602, 2.277], [-3.188, 1.841, 2.277], [-6.377, 0.0, 2.917], [-3.188, 0.0, 2.917], [-4.783, 2.761, 2.917], [0.0, 0.0, 2.917], [-1.594, 2.761, 2.917], [-6.391, -0.003, 4.886], [-3.2, 0.0, 4.88], [-4.795, 2.758, 4.884], [-0.007, 0.003, 4.881], [-1.599, 2.76, 4.88], [-0.013, 1.838, 5.518], [-4.795, -0.921, 5.499], [-6.393, 1.836, 5.506], [-1.601, 4.604, 5.491], [-3.195, 1.844, 5.495], [-4.8, -0.926, 7.467], [-7.999, -0.925, 7.496], [-6.408, 1.828, 7.477], [-1.61, 4.61, 7.445], [-3.197, 1.849, 7.458], [-3.195, 0.003, 8.064], [-1.618, 2.796, 8.099], [-4.806, 2.746, 8.062], [-8.006, -2.776, 8.12], [-6.394, -0.016, 8.102], [-3.203, 0.032, 10.013], [-1.636, 2.854, 10.076], [-4.81, 2.72, 10.028], [-8.011, 2.736, 10.088], [-6.389, -0.045, 10.084], [-3.187, 1.855, 10.586], [-1.663, 4.694, 10.897], [-6.403, 1.814, 10.689], [-4.764, -0.957, 10.654], [-0.052, 1.843, 10.658], [-3.927, -1.272, 12.819], [-0.74, 1.67, 12.865], [-6.286, 1.664, 13.036], [-2.227, 0.061, 13.448], [-2.342, 2.878, 13.993], [-4.906, 0.262, 14.241], [-7.598, 0.264, 14.293], [-5.004, 3.016, 14.351], [-7.65, -2.514, 14.3], [-3.636, 1.634, 15.614], [-1.069, 4.364, 15.53], [-6.31, -1.114, 15.727], [-4.983, 3.01, 17.114], [-2.326, 0.233, 16.889], [-7.658, 0.267, 17.057], [-7.658, -2.513, 17.045], [-4.976, 0.259, 17.032], [-2.331, 3.002, 16.921], [-1.009, 1.626, 18.381], [-6.326, 1.628, 18.446], [-3.65, -1.118, 18.398], [-4.99, 0.248, 19.798], [-2.335, 3.029, 19.74], [-7.656, -2.525, 19.812], [-7.649, 0.227, 19.819], [-4.992, 3.015, 19.888], [-2.339, 0.272, 19.75], [-1.011, 4.39, 21.169], [-6.319, -1.14, 21.225], [-3.666, 1.642, 21.196]]}}], "notes_on_the_results": {"notes": ["the search could add or remove atoms at the chemical potentials given, as if from a reservoir, and the interface energy includes what that gained; had the two crystals been their only source, with pure elements left over, the same cells would give 2.42 J/m², or less if those elements reacted in turn"]}, "run_times": ["structure search with the learned potential PET-MAD, 2 runs (105 to 134 atoms): 494 to 596 s each on 16 vCPUs (AMD EPYC).", "r²SCAN relaxation in our DFT code (134 atoms): 445 s on 16 vCPUs (AMD EPYC).", "r²SCAN single point in our DFT code (134 atoms): 561 s on 16 vCPUs (AMD EPYC)."]}